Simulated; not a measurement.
{"formula": "InP3", "space_group": "R-3m", "property": "optical response and colour of a metal", "method": {"name": "r²SCAN", "program": "dft", "known_error": "In our tests on 21 metals, its reflectance near 633 nm missed the measured one by 4 percentage points in the median, but by 19 to 28 in copper, TiN and AuAl₂, and in an earlier test by 38 in VN."}, "notes": ["The spectrum is that of independent particles, without local fields or spin–orbit coupling. The free electrons' damping isn't calculated, but taken as 0.1 eV. The transitions between bands are smeared by 0.1 eV, and their lifetimes, which would smooth peaks and dips, are left out.", "A reflectance is a flat surface's at normal incidence, and the colour is that of its mirror reflection in daylight. They and ε are means over polarisations. The film is free-standing and has that mean ε, and the sunlight is AM1.5G. The sphere is far smaller than the wavelength, and a value for a range is a mean over photon energy. The dip is the lowest clear local minimum from 390 to 750 nm, and its place is only rough.", "The lowest plasmon is taken as the first energy at which ε₁ rises through zero with an ε₂ under 2, or under 5 if that zero is sharp. The strongest peak of energy loss can lie far higher. Over 8 eV ε₁ often grazes zero, so the plasmon can be many eV wide, and another zero could have counted. Its energy hasn't been tested against measurement."], "values": {"unscreened_plasma_energy_of_free_electrons_eV": 1.76, "polarisation_of_plasmon_and_onset": "none, as they are those of the mean ε", "lowest_plasmon_eV": 16.49, "interband_onset_eV": null, "reflectance_percent": {"450 nm": 43, "550 nm": 46, "633 nm": 49, "650 nm": 49}, "permittivity_at_633_nm": {"ε1": 19, "ε2": 18}, "dip_in_reflectance": {"wavelength_nm": 500, "reflectance_percent": 42}, "interband_ε2": {"0.5 eV": 1.6, "0.75 eV": 0.54, "1 eV": 1.0, "1.25 eV": 4.1, "1.5 eV": 4.5, "2 eV": 19, "3 eV": 15, "5 eV": 16}, "colour_CIELAB": {"L*": 73, "a*": 2, "b*": 4, "C*": 4}, "sunlight_absorbed_by_an_opaque_piece_percent": 58, "daylight_through_a_10_nm_film_percent": 25, "width_of_hyperbolic_range_eV": 0.0, "absorption_of_a_small_sphere_in_water_um2_per_um3": {"400 to 700 nm": 8.6, "700 to 1350 nm": 1.1}, "mean_interband_ε2_from_800_to_2500_nm": 2.2}, "structure": {"cell": {"a": 7.485, "c": 10.083}, "sites": [["In", "6c", 0, 0, 0.2286], ["P", "18h", 0.1488, 0.8512, 0.5529]], "relaxed_in": "r²SCAN", "starting_structure": "a measured one from the Crystallography Open Database"}, "ground_state": {"method": "r²SCAN", "program": "dft", "energy_above_hull_meV_per_atom": 54, "magnetic_order": "none"}, "notes_on_the_results": {"notes": ["The mean ε₁ first rises through zero at 0.47 eV, but with an ε₂ of 5.0 that is too damped to count as a plasmon. With such a loss a zero counts only if its width is under a fifth of its energy, and this one's is 0.14 eV, which depends on the assumed damping. The lowest zero that is sharp, or has little loss, is the plasmon at 16.49 eV.", "Up to 8 eV, the mean ε₂ of the transitions between bands has local peaks of 19 at 2.0 eV and 18 at 4.8 eV. It is already over 1 at 0.3 eV, the lowest energy that is looked at, so no onset is given. But it falls under 1 higher up. Counting only energies below 5 eV, it stays there longest from 0.57 eV, and that stretch ends at 0.99 eV. A clear window, in which it stays under 1 just above the plasmon, is looked for only where the plasmon lies under 5 eV.", "The absorption of a small sphere of it in water has no strong, clear peak between 0.5 and 5 eV, but rises to 32 μm² per μm³ by 5 eV. The sphere's plasmon needs ε₁ near −3.5 and a small ε₂.", "From 4.79 eV to 4.94 eV, ε₁ is negative for one polarisation and positive for another. But to count as hyperbolic it has to be larger in size than ε₂ in both, and no such range is 0.05 eV wide. Within that stretch it comes nearest at 4.86 eV, where ε is −1.6 + 18i across c and 1.4 + 17i along c."]}, "run_times": {"this_property": ["r²SCAN single point with independent-particle optics (8 atoms, 500 k-points, 48 empty bands): 14 min on 4 vCPUs (AMD EPYC)."]}}